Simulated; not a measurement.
{"formula": "NbS2Cl2", "space_group": "C2/m", "property": "the band gap in LAK, TASK, mTASK or HLE17, semilocal stand-ins for a hybrid", "method": {"name": "a meta-GGA made for gaps, starting from the crystal as relaxed in r²SCAN+rVV10", "program": "VASP 6.6.1", "settings": {"functional": "LAK"}, "run_in": "LAK", "in_general": "Each meta-GGA is self-consistent on the ground state's structure and magnetic order, without spin–orbit coupling. In our tests against measured gaps, mean errors for s–p semiconductors and wide-gap insulators were: TASK +0.1 and −0.5 eV, mTASK +0.4 and +0.5, LAK −0.2 and −2.4, HLE17 −0.3 and −1.7, and r²SCAN −0.6 and −2.5. All were low for oxides with empty d shells, and TASK averaged −0.7 in oxides and fluorides. VASP gives the levels, and our own scripts find the band edges. Any check in GPAW calls Libxc through a wrapper of our own for LAK and HLE17, and makes some of its PAW files afresh."}, "structure": {"cell": {"a": 6.258, "b": 11.107, "c": 6.666, "beta": 110.84}, "sites": [["Nb", "4g", 0, 0.129, 0], ["S", "4i", 0.1513, 0, 0.326], ["S", "4i", 0.3448, 0, 0.1413], ["Cl", "8j", 0.2235, 0.2075, 0.769]], "relaxed_in": "r²SCAN+rVV10", "starting_structure": "a measured one from the Crystallography Open Database"}, "values": {"band_gap_in_LAK_in_eV": 1.8, "excess_of_the_least_direct_gap_over_the_band_gap_in_LAK_in_eV": 0}, "notes_on_the_results": {"notes": ["Band gap in LAK, by VASP, on the structure that r²SCAN+rVV10 gave: 1.80 eV, direct, at the zone-boundary point k = (0, 1, 0.5). Here k is in the reciprocal axes of the conventional cell.", "Band gap in r²SCAN+rVV10 itself, by our DFT code in the ground state: 1.64 eV, direct, at the zone-boundary point k = (0, 1, 0.5)."]}, "run_times": {"this_calculation": ["VASP, LAK ground state and band-edge search (10 atoms, 45 k-points): 4.3 min on 16 vCPUs (AMD EPYC)."]}}